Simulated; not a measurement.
{"step": "Cu(dmap)2* → Cu(dmap)* + dmap*", "covered_by": "CH3CH(CH2)CH3*, 5 in the cell, or 2.7 a nm²", "abbreviations": {"CH3CH(CH2)CH3": "isobutyl, C4H9", "dmap": "1-dimethylamino-2-propoxide, C5H12NO"}, "face": "θ-CuAl₂(001)", "about": "Part of a network of reactions for the thermal atomic layer deposition of CuAl2 on itself. The slab was cut from the crystal at rev-vdW-DF2's lattice (a = 6.044, c = 4.870 Å), and is 7.1 Å thick, with its lowest 55% of atoms held and Al outermost. In rev-vdW-DF2 it had the lowest surface energy of 29 endings of 9 low-index faces that aren't polar, each in its smallest cell, at chemical potentials midway between those of the film's equilibria with its two neighbouring solids. In rev-vdW-DF2's tests of this slab with Cl, CO and an adatom, a finer k-mesh than the energies' moved an energy of adsorption by up to 0.07 eV (5.8%), a wider cell (where the site was the same) by 0.02 eV (1.8%), and more held layers by 0.10 eV (8.0%), where the percentages are of those energies' mean size. The film is taken to be this form of the crystal, though it may grow in another, or be amorphous.", "method": "Plane-wave PAW DFT in our DFT code. rev-vdW-DF2 made the structures and vibrations, from starts that learned potentials proposed, and r²SCAN+rVV10, optB88-vdW and RPBE are single points on those structures. optB88-vdW is close kin to rev-vdW-DF2, so their agreement shows little. RPBE has no dispersion, so it binds large fragments too weakly, to the slab and to each other. A star marks what is adsorbed. Energies are electronic, with no zero-point energy unless they say so. PET-MAD ran with D3 dispersion. The slab is Al80Cu30, with its lowest 60 atoms held, in a cell of 1.83 nm² by 25 Å, with a dipole correction. Its k-mesh is 2×2 shifted for structures and 3×3 for energies, which are extrapolated from a Gaussian smearing of 0.2 eV. Each energy had a search for lower electronic states. rev-vdW-DF2's also tested for a magnet, and the other methods have spin only where it found one. In a bond or a structure the slab's atoms are marked (s) and the layer's (l), and z is from the slab's highest atom under the layer alone. Atoms count as bonded within 1.22 times the sum of their covalent radii plus 0.1 Å, and hollows of different stacking aren't told apart. Wavenumbers are with the slab held still, so by the reduced mass the stretch of a bond to one of its atoms is too low, by up to about half where that atom is much the lighter. The layer is held still too, so the stretch of a heavy atom's bond to one of its light atoms can be several times too low. The layer's copies are spectators, and whatever the equation names is added to them. Every structure has that same count, which stay whole on the slab but are arranged anew, and its energy is taken against the layer alone, as its own search arranged it, which needn't be the lowest way. What is added can squeeze the spectators into the rest of a small cell, which can cost more than on a wide face at this coverage. Only a metal atom that is added, bare or in a complex, may bond to spectators, and not if one of its ligands is their like. Any other bond to one counts as another species, and so as another step. Whether such a layer would form, or last at a process's temperature, isn't tested here. Each reactant and product is at its lowest found, in a cell of its own with the whole layer. But Cu(dmap)2* was sought by landing the free molecule, so a lower form may lie behind a barrier. A path may pass through such a form, and the values still count from the given one.", "the_layer_alone_in_rev-vdW-DF2": {"copies_by_their_bonds": {"C to 1 Al": 5}}, "search": "The learned potential PET-MAD began 32 scans, tried tops in 80 further arrangements of the spectators, and refined the lowest. A further search put DFT's top on the clean face among the spectators. DFT tried only the lowest few paths, and a lower one may exist. Moves between sites, of the spectators too, are taken to be faster than the step.", "known_errors": ["Against 15 barriers of small molecules on Ru, Rh, Ir and NiAl, derived from measurements (three are those of functionals that match molecular beams, one of them RPBE), the mean absolute error was 0.41 eV (46% of the mean size) in rev-vdW-DF2, 0.50 (55%) in r²SCAN+rVV10, 0.35 (39%) in optB88-vdW and 0.16 (18%) in RPBE. On average rev-vdW-DF2 put the 7 from the gas 0.56 eV (77%) too low, the 5 splittings on the surface 0.29 eV (31%) too low and the 3 recombinations 0.28 eV (22%) too high. In rev-vdW-DF2, 29 differences between them of over 0.2 eV (0.87 on average) were 58% off, and 86% had the right sign. So rev-vdW-DF2 missed our pass mark (0.2 eV and 25%, with differences under 50% off and 85% right in sign). RPBE met it. Trends between faces are barely tested. No measured case had a halogen, a precursor or a large ligand, or was on Mo or a silicide.", "In all 26 whole reactions that were checked against tabulated enthalpies (of metal halides, carbonyls and RuO₄), all four methods put the way from the gaseous precursor to the film too far uphill, by a mean 1.6 to 1.9 eV a molecule (47% to 57% of the mean size). Their spread doesn't show this error, and how it's shared among the steps is unknown.", "That check is of clean faces. Among spectators only two values were checked, water's binding among O on Ru and CO's barrier to burning among O on Rh (with 0.44 of a layer, against the measured 0.5), and the mean absolute error was 0.18 eV (20% of the mean size) in rev-vdW-DF2, 0.33 (37%) in r²SCAN+rVV10, 0.18 (21%) in optB88-vdW and 0.27 (30%) in RPBE. These are too few for a pass.", "A lower arrangement may exist. A fragment that is no step's reactant has seldom had such a start.", "Of 161 random states and tops on covered faces, a search twice as long from another seed found one lower by over 0.1 eV for 29 (18%), by 1.12 eV at most, and only a higher one for 25. It found one for 1 of the 2 that had none.", "In 14 random cases with no spin in the narrower cells, VASP's r²SCAN+rVV10 gave the saddles' heights over their two ends within 0.008 eV of this program's on average (1.0% of their mean size), and 0.04 eV at worst."], "outcome": "The top is a saddle that was converged on DFT's forces, with a negative curvature along its mode. DFT relaxations from its two sides gave the structures before and after it. Those could stop at 0.05 eV/Å, so either may be a shelf and no true minimum.", "top_above_the_reactants_eV": {"covered": {"rev-vdW-DF2": 0.05, "r²SCAN+rVV10": 0.1, "optB88-vdW": 0.02, "RPBE": -0.01, "range": "0.11 eV, of values near zero (0.08 eV without RPBE)"}, "clean": {"rev-vdW-DF2": 0.18, "r²SCAN+rVV10": 0.24, "optB88-vdW": 0.15, "RPBE": 0.06}}, "top_above_the_free_molecule_eV": {"covered": {"rev-vdW-DF2": -4.02, "r²SCAN+rVV10": -4.6, "optB88-vdW": -4.53, "RPBE": 0.0, "range": "4.60 eV, 140% of their mean size (0.58 eV without RPBE)", "signs": "too near zero to tell"}, "clean": {"rev-vdW-DF2": -4.66, "r²SCAN+rVV10": -4.82, "optB88-vdW": -4.87, "RPBE": -2.59}}, "rise_of_the_top_from_the_clean_face_eV": {"rev-vdW-DF2": 0.64, "r²SCAN+rVV10": 0.21, "optB88-vdW": 0.34, "RPBE": 2.59, "range": "2.38 eV, 252% of their mean size (0.43 eV without RPBE)", "signs": "agree"}, "rates": {"about": "By transition-state theory, at kT/h over the highest in free energy of the top and the two sides, with no tunnelling, diffusion or count of equivalent paths. Where two fragments meet, a constant is per site, and is to be multiplied by both coverages. The adsorbate's atoms vibrate harmonically on a rigid slab, with imaginary modes and those under 50 cm⁻¹ raised to that, which understates the entropy of what is loosely bound. They leave out the layer's own vibrations and the entropy of its arrangements. The products apart have no energy here, so no rise to them is counted.", "°C": [200, 300, 400], "forward": {"rev-vdW-DF2_zero_point_change_to_the_top_eV": 0.0, "rev-vdW-DF2_prefactor_over_the_top_at_300_°C_per_s": "1.7e+12", "log10_rate_constant_per_s": {"rev-vdW-DF2": [11.7, 11.8, 11.9], "r²SCAN+rVV10": [11.2, 11.3, 11.5], "optB88-vdW": [12.0, 12.0, 12.1], "RPBE": [12.3, 12.3, 12.3], "range": [1.1, 1.0, 0.8], "range_without_RPBE": [0.8, 0.7, 0.6]}}, "from_the_gas": {"about": "Of an ideal gas that is trapped at every collision, and then either leaves or takes this step, on 15 sites a nm². It assumes a free way to where the path begins, which may be a ready hole in the layer, so the real chance may be orders of magnitude lower.", "collisions_per_site_and_s_at_10_Pa": [4900.0, 4500.0, 4100.0], "log10_chance_per_collision_if_the_way_in_is_free": {"rev-vdW-DF2": [0.0, 0.0, 0.0], "r²SCAN+rVV10": [0.0, 0.0, 0.0], "optB88-vdW": [0.0, 0.0, 0.0], "RPBE": [-9.5, -9.3, -9.0], "range": [9.5, 9.3, 9.0], "range_without_RPBE": [0.0, 0.0, 0.0]}}}, "in_rev-vdW-DF2": {"apart": {"Cu(dmap)2*": "Cu to 3 Al; O to 1 Al (×2); N to 1 Al"}, "along_the_path": {"before": {"eV_against_the_top_on_the_structures_mesh": -0.05, "parting_Cu1–O8_Å": 2.15, "bonded": "Cu to 3 Al; O to 1 Al (×2); N to 1 Al"}, "top": {"eV_against_the_top_on_the_structures_mesh": 0.0, "parting_Cu1–O8_Å": 2.57, "bonded": "Cu to 2 Al; O to 1 Al (×2); N to 1 Al"}, "after": {"eV_against_the_top_on_the_structures_mesh": -0.11, "parting_Cu1–O8_Å": 3.37, "bonded": "Cu to 3 Al; O to 1 Al (×2); N to 1 Al"}}, "at_the_top": {"bonds_to_the_slab_Å": {"Cu1–Al(s)": [2.3, 2.5], "O8–Al(s)": [1.8], "N12–Al(s)": [2.23], "O27–Al(s)": [1.81]}, "own_bonds_Å": {"C2–C6": 1.53, "C6–O8": 1.42, "C6–C9": 1.54, "C9–N12": 1.49, "N12–C13": 1.48, "N12–C17": 1.48, "C21–C25": 1.52, "Cu1–O27": 2.15, "C25–O27": 1.42, "C25–C28": 1.53, "Cu1–N31": 2.08, "C28–N31": 1.48, "N31–C32": 1.47, "N31–C36": 1.47}, "bader_charge_e": -2.05, "bader_charges_e": {"Cu1": -0.38, "C2": 0.02, "C6": 0.52, "O8": -1.32, "C9": 0.25, "N12": -1.11, "C13": 0.28, "C17": 0.29, "C21": 0.02, "C25": 0.53, "O27": -1.32, "C28": 0.3, "N31": -0.96, "C32": 0.3, "C36": 0.3}, "work_function_eV": {"the_layer_alone": 4.11, "with_it": 3.22}, "wavenumbers_cm-1": "27i 72 85 91 99 100 108 120 138 146 148 166 172 176 193 199 213 222 243 256 269 276 283 299 303 319 328 352 356 409 429 445 463 473 479 515 524 541 586 833 838 866 867 899 914 940 942 989 1004 1012 1015 1046 1060 1076 1077 1089 1095 1105 1111 1158 1158 1164 1180 1220 1233 1263 1278 1290 1302 1313 1327 1344 1346 1357 1369 1384 1389 1407 1409 1413 1418 1424 1428 1430 1432 1435 1437 1442 1445 1447 1450 1459 1460 2764 2864 2878 2879 2884 2891 2894 2904 2938 2943 2990 2995 2998 2999 3003 3007 3014 3029 3037 3046 3050 3063 3068 3094", "to_the_nearest_spectators_Å": ["H18–H(l) 1.92", "H33–H(l) 1.95", "H26–H(l) 1.96"], "structure_Å": "Cu1 0.00 0.00 1.44; C2 -3.56 1.00 3.82; H3 -2.70 0.95 4.50; H4 -4.35 1.59 4.32; H5 -3.95 -0.02 3.65; C6 -3.19 1.64 2.48; H7 -4.14 1.88 1.95; O8 -2.44 0.75 1.66; C9 -2.42 2.95 2.71; H10 -2.36 3.17 3.80; H11 -1.40 2.82 2.33; N12 -2.98 4.17 2.06; C13 -2.08 5.28 2.44; H14 -2.02 5.34 3.55; H15 -2.47 6.22 2.05; H16 -1.08 5.11 2.03; C17 -4.32 4.47 2.61; H18 -5.00 3.64 2.38; H19 -4.70 5.38 2.14; H20 -4.26 4.61 3.70; C21 1.34 3.55 3.41; H22 2.04 3.62 4.26; H23 0.35 3.88 3.75; H24 1.69 4.22 2.62; C25 1.27 2.12 2.88; H26 2.30 1.76 2.67; O27 0.49 2.08 1.69; C28 0.61 1.21 3.91; H29 -0.42 1.57 4.08; H30 1.15 1.25 4.88; N31 0.52 -0.20 3.44; C32 1.82 -0.86 3.61; H33 1.72 -1.91 3.30; H34 2.15 -0.83 4.67; H35 2.58 -0.38 2.98; C36 -0.49 -0.95 4.21; H37 -0.28 -0.90 5.30; H38 -1.48 -0.55 4.01; H39 -0.46 -1.99 3.89; Al(s) -0.28 -1.05 -0.59; Al(s) 0.64 1.87 -0.10; Al(s) -2.52 0.91 -0.13; Al(s) -3.10 4.14 -0.17; H(l) -6.89 3.95 2.30; H(l) 3.13 -2.65 2.17; H(l) 4.18 1.95 2.15"}}, "notes": ["Cu(dmap)2* is bound differently on the clean face (Cu to 4 Al and 1 Cu; O to 1 Al; N to 1 Al; O to 2 Al), so the two faces' values are of unlike states.", "On the clean face, the Cu–O distance is already 2.28 Å in the minimum before the saddle, which is past what counts as a bond. ", "The two faces' tops are bound in unlike ways, so their difference includes a change of path."], "doubts": ["The barrier to getting through the layer from the gas has no estimate here, and may be what limits this step.", "Some of these results are doubtful; see the notes after them."], "notes_on_the_results": {"doubts": ["Cu(dmap)2*, with the layer, moves an atom of the slab by about 1.04 Å, so it doesn't simply lie on the face as that was cut.", "Cu(dmap)2* on the clean face is 0.27 eV higher in rev-vdW-DF2 in the lowest pose found with no bond past the usual limit.", "The top, with the layer, moves an atom of the slab by about 1.09 Å, so it doesn't simply lie on the face as that was cut."]}, "run_times": ["a search for a fragment's layers with the learned potential PET-MAD (266 atoms): 10,090 s on 16 vCPUs (AMD EPYC).", "anneals by molecular dynamics, and relaxations with a learned potential, and not DFT (175 atoms): 129 s on one shared H100.", "relaxations with a learned potential, and not DFT (175 atoms): 1 s on one shared H100.", "rev-vdW-DF2 relaxation of a slab in our DFT code, 5 runs (175 atoms): 218 to 525 s each on 16 vCPUs (AMD EPYC, Intel Xeon).", "rev-vdW-DF2 single point on a slab in our DFT code, with a search for lower electronic states, 3 runs (175 atoms): 139 to 397 s each on 16 vCPUs (AMD EPYC, Intel Xeon).", "a search for a fragment's poses with the learned potential PET-MAD (149 atoms): 1,717 s on 16 vCPUs (AMD EPYC).", "a search for a step's saddles with the learned potential PET-MAD, 3 runs (149 to 214 atoms): 771 to 3,649 s each on 16 vCPUs (AMD EPYC, Intel Xeon).", "a search for a fragment's poses among spectators with the learned potential PET-MAD (214 atoms): 8,000 s on 16 vCPUs (Intel Xeon).", "rev-vdW-DF2 search for a saddle and its ends in our DFT code, with the learned potential PET-MAD choosing the steps, 3 runs (214 atoms): 1,143 to 1,269 s each on 16 vCPUs (AMD EPYC).", "r²SCAN+rVV10 single point on a slab in our DFT code, with a search for lower electronic states (175 atoms): 445 s on 16 vCPUs (Intel Xeon).", "optB88-vdW single point on a slab in our DFT code, with a search for lower electronic states (175 atoms): 298 s on 16 vCPUs (Intel Xeon).", "RPBE single point on a slab in our DFT code, with a search for lower electronic states (175 atoms): 333 s on 16 vCPUs (Intel Xeon).", "rev-vdW-DF2 single point on a slab in our DFT code, with a search for lower electronic states (214 atoms): 206 s on 32 vCPUs (AMD EPYC).", "r²SCAN+rVV10 single point on a slab in our DFT code, with a search for lower electronic states (214 atoms): 268 s on 32 vCPUs (AMD EPYC).", "optB88-vdW single point on a slab in our DFT code, with a search for lower electronic states (214 atoms): 114 s on 32 vCPUs (AMD EPYC).", "RPBE single point on a slab in our DFT code, with a search for lower electronic states (214 atoms): 83 s on 32 vCPUs (AMD EPYC).", "rev-vdW-DF2 force constants of an adsorbate by finite differences in our DFT code, 7 runs (214 atoms): 602 to 2,124 s each on 16 vCPUs (AMD EPYC, Intel Xeon)."]}